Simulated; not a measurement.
{"formula": "PmMnO3", "space_group": "Pnma", "property": "magnetic ground state among collinear orders", "method": {"name": "r²SCAN+U (U = 1.7 eV on Mn)", "program": "our DFT code", "known_error": "On oxides and halides with a U in our tests, it told rightly whether a magnet has a net moment or is an antiferromagnet in 158 of 184, missed measured ordered moments by 0.3 μB on average, and gave an order to 10 of 11 that really have none. Its competing phases and elements may have used any of our builds. Put on one zero, their energies agreed within 0.13 meV per atom in nine of ten, but about one magnetic run in fifty ended in another state."}, "notes": ["The moments are spins alone, and a site's is that within a sphere whose radius is about 0.4 of its atom's shortest bond.", "A label such as O2 counts that element's sites, in the structure's order.", "Pm is calculated as trivalent, with its 4f electrons held in the core, so their moment and levels are left out. Its PAW file is pslibrary's, regenerated with an added f projector that was set by agreement with VASP.", "In our tests on oxides, the gap in r²SCAN with a U missed measured ones by 0.5 eV on average, and was about as often too wide as too narrow."], "caution": "Some of these results are doubtful; see the notes after them.", "structure": {"cell": {"a": 5.865, "b": 7.546, "c": 5.397}, "sites": [["Pm", "4c", 0.0751, 0.25, 0.4841], ["Mn", "4a", 0, 0, 0], ["O", "4c", 0.4737, 0.25, 0.5958], ["O", "8d", 0.1807, 0.5475, 0.7113]], "relaxed_in": "r²SCAN+U (U = 1.7 eV on Mn)", "starting_structure": "a calculated one from the Open Quantum Materials Database"}, "values": {"magnetic_order_without_4f_moments": "ferromagnetic", "kind_of_order_is_decided_in_this_method": true, "net_moment_without_4f_moments_μB_per_formula_unit": 4.0, "magnetisation_without_4f_moments_T": 0.78, "site_moments_without_4f_moments_μB": {"Mn": 3.36, "O2": 0.04}, "list_of_orders": [{"order": "parallel spins", "energy_meV_per_magnetic_atom": 0}, {"order": "spins opposed in half of the Mn–Mn pairs at 3.77 Å, none at 3.99 Å and none at 5.40 Å", "energy_meV_per_magnetic_atom": 3.2}, {"order": "spins opposed in all of the Mn–Mn pairs at 3.77 Å, none at 3.99 Å and none at 5.40 Å", "energy_meV_per_magnetic_atom": 5.6}, {"order": "spins opposed in none of the Mn–Mn pairs at 3.77 Å, 1/4 at 3.99 Å and half at 5.40 Å", "energy_meV_per_magnetic_atom": 12.0}, {"order": "spins opposed in all of the Mn–Mn pairs at 3.77 Å, all at 3.99 Å and none at 5.40 Å", "energy_meV_per_magnetic_atom": 65}]}, "ground_state": {"method": "r²SCAN+U", "program": "our DFT code", "energy_above_hull_meV_per_atom": 0}, "notes_on_the_results": {"notes": ["By their coarse meshes of k-points, the list's energies can be several meV off.", "The pairs that O bridges at over 140° are Mn–O–Mn at 3.77 Å (148°) and 3.99 Å (148°).", "This is the lowest state found from 18 collinear starts. The list's distances and energies, per Mn, are from rougher runs with fewer k-points, on the structure relaxed from parallel spins. With the two compared states relaxed and with the full k-points, the best other state of short period (spins opposed in all of the pairs at 3.77 Å, none at 3.99 Å and none at 5.40 Å) lies 4.9 meV per Mn higher. An order that turns over less often, as with two layers up and two down, or unevenly, as with one spin in four, lies closer to parallel spins, at +3.0 meV per Mn with the full k-points, but isn't counted as the best other state. The gap depends on the magnetic order: on the k-points of the final runs in r²SCAN+U, an order with opposed spins at +4.9 meV per Mn has a gap about 1.0 eV wider than the given order's. The list leaves out further states, from +23 up.", "The electrons with a U may settle in several states, and this is the lowest that a search found in this cell."]}}